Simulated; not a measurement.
{"formula": "Y5Sn3Se", "space_group": "P6_3/mcm", "property": "Mössbauer parameters", "of": {"nucleus": "119Sn"}, "method": {"name": "r²SCAN", "program": "dft", "known_error": "In our tests its isomer shifts missed 27 measured ones by 0.12 mm/s on average, and its splittings were typically a quarter off, and too large for tin(II)."}, "notes": ["The parameters are for atoms at rest. Velocities are for the γ ray of 23.87 keV. The splitting has the sign of eQVzz, for the excited level's tabulated quadrupole moment Q of −132 mb (Stone, IAEA, INDC(NDS)-0833, 2021).", "The hyperfine field rests on the calculated magnetic order, leaves out its orbital and dipolar parts, and isn't given as a value. At Sb in Pd₂MnSb it was 15% too large (Phys. Rev. C 13, OSTI 7362589).", "The isomer shift is against CaSnO₃ or SnO₂, from the density at the nucleus by a straight line that is fitted to the measured shifts of 27 sites. How well it ranks similar crystals hasn't been tested.", "Spin–orbit coupling is left out, which can move the gradients at and beside Sn. In our tests it moved some heavy elements' by next to nothing, and Bi's in Bi₂Se₃ by over half.", "The gradients are those of the magnetic state, whose order, uneven filling of the orbitals or slight distortion can give a site a gradient or an asymmetry that the structure's symmetry forbids."], "caution": "The crystal's structure or ground state is in some doubt; see the notes after the results.", "structure": {"cell": {"a": 9.085, "c": 6.772}, "sites": [["Y", "4d", "1/3", "2/3", 0], ["Y", "6g", 0.252, 0, 0.25], ["Sn", "6g", 0.6033, 0, 0.25], ["Se", "2b", 0, 0, 0]], "relaxed_in": "r²SCAN", "starting_structure": "a guess, made by putting other elements into another crystal's structure, and relaxing or resizing it with learned potentials"}, "values": {"sites": {"Sn": {"isomer_shift_mm_per_s": 1.8, "quadrupole_splitting_mm_per_s": -0.91, "Vzz_1e21_V_per_m2": 10.9, "asymmetry": 0.18, "Vzz_axis": "along c", "contact_hyperfine_field_T": null}}}, "ground_state": {"method": "r²SCAN", "program": "dft", "energy_above_hull_meV_per_atom": 0, "magnetic_order": "ferromagnetic", "kind_of_order_is_decided_in_this_method": false}, "notes_on_the_results": {"notes": ["At Sn the calculation gives a contact hyperfine field of −3.5 T, counted as positive along the crystal's net spin moment.", "By Löwdin's projections, Sn's valence shell holds 1.38 s and 3.31 p electrons, of which the p orbital along the axis of Vzz holds 1.04 electrons, and the two across it 1.14 each on average. These counts move charge from anions to cations, so they compare only between sites with like neighbours, and to about 0.03 electron. In our tests an imbalance of under 0.2 electron followed the gradient poorly. In a few test crystals an s electron was worth about +3.6 mm/s of shift, and a p electron −0.4.", "The remaining notes are on the crystal's structure and ground state.", "The magnetic order is undecided, since the lowest states are too close to rank with confidence. DFT often gives a metal weak moments that the real one lacks, so this one's may not be real."]}, "run_times": {"this_property": ["r²SCAN single point with electric field gradients, 2 runs (18 atoms, spin-polarised): 81 s (288 k-points) and 92 s (490 k-points) on 16 vCPUs (AMD EPYC).", "r²SCAN single point (18 atoms, 288 k-points, spin-polarised): 85 s on 16 vCPUs (AMD EPYC).", "Together these used 69 vCPU-minutes."]}}